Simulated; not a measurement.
{"formula": "Y3GeN2", "space_group": "P6_3/mmc", "property": "electric field gradients and quadrupole couplings", "method": {"name": "r²SCAN", "program": "dft", "known_error": "In our tests on 74 crystals, 83 quadrupole couplings of various elements lay typically 10% from the measured ones, and within 25% four times in five, though small ones can be far off."}, "notes": ["The gradients are for atoms at rest. Vzz is the tensor's principal value of largest size. A coupling is the size of eQVzz/h, for the isotope's tabulated quadrupole moment Q (Stone, IAEA, INDC(NDS)-0833, 2021). A site's number counts its element's sites in the structure's order."], "caution": "Some of these results are doubtful; see the notes after them.", "values": {"sites": {"Y1": {"Vzz_1e21_V_per_m2": -0.19, "asymmetry": 0.0}, "Y2": {"Vzz_1e21_V_per_m2": -0.15, "asymmetry": 0.0}, "Ge": {"Vzz_1e21_V_per_m2": -24.4, "asymmetry": 0.0, "isotope": "73Ge", "quadrupole_coupling_size_MHz": 116, "highest_NQR_line_MHz": 19.3}, "N": {"Vzz_1e21_V_per_m2": 0.21, "asymmetry": 0.0, "Vzz_axis": "along c", "isotope": "14N", "quadrupole_coupling_size_MHz": 0.105, "highest_NQR_line_MHz": 0.079}}}, "structure": {"cell": {"a": 3.501, "c": 19.948}, "sites": [["Y", "2a", 0, 0, 0], ["Y", "4f", "1/3", "2/3", 0.1367], ["Ge", "2b", 0, 0, 0.25], ["N", "4f", "1/3", "2/3", 0.5726]], "relaxed_in": "r²SCAN", "starting_structure": "a calculated one from the Open Quantum Materials Database"}, "ground_state": {"method": "r²SCAN", "program": "dft", "energy_above_hull_meV_per_atom": 106, "magnetic_order": "none"}, "notes_on_the_results": {"notes": ["By Löwdin's projections, N's p orbital along the axis of Vzz holds 1.42 electrons, and the two across it 1.42 each on average. These counts move charge from anions to cations, so they compare only between sites with like neighbours, and to about 0.03 electron. In our tests an imbalance of under 0.2 electron followed the gradient poorly.", "At Y1, Y2 and Ge, a coarser mesh of k-points may change the gradient by up to a quarter, or by 0.04 × 10²¹ V/m² where it is small."]}, "run_times": {"this_property": ["r²SCAN single point with electric field gradients (12 atoms, 1,296 k-points): 9 s on 16 vCPUs (AMD EPYC).", "r²SCAN single point with electric field gradients (12 atoms, 588 k-points): 14 s on 4 vCPUs (AMD EPYC).", "r²SCAN single point (12 atoms, 588 k-points): 16 s on 4 vCPUs (AMD EPYC).", "Together these used 4.4 vCPU-minutes."]}}